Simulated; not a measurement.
{"material": "amorphous Hf₀.₉La₀.₁O₁.₉₅ on 4H-SiC", "family": "amorphous insulators on GaN and silicon carbide", "design": {"channel": "4H-SiC", "host": "Hf", "guest": "La", "share": 0.1, "nitrogen": 0}, "what": "one cell of amorphous Hf₀.₉La₀.₁O₁.₉₅", "formula": "Hf32La4O70", "method": "Quenched from the melt with the learned potential PET-MAD, which also gave the vibrations, and relaxed with its cell in r²SCAN (our DFT code). The gap with vibrations is from one snapshot, so its difference from the gap at rest is noisy. A gap is at Γ. It passes over one filled level for every 20 anions, and up to as many empty ones that are spread over fewer than ten atoms. The optical permittivity is from r²SCAN in VASP.", "check_against_measurements": {"summary": "Barriers for holes were compared with 18 photoemission values from three groups, mostly of simple oxides on GaN. A change of insulator within one group's values was 0.63 eV off, against 1.03 eV for predicting no change, but among the metal oxides alone it was hardly better than predicting no change. Barriers for electrons failed the same check (1.6 eV off, no better than no change), and oxynitrides, the interface's own dipole and the other properties are unchecked.", "properties": {"barrier for holes": {"bar": "missed, with an error in a change of 0.63 eV, where 0.5 was allowed and predicting no change gives 1.03", "least_change_taken_as_resolved": "0.65 eV"}}, "failed": {"barrier for electrons": "an error in a change of 1.63 eV, against a bar of 0.50 and 1.60 for predicting no change"}}, "known_limit": "Against 12 measured cases on GaN and SiC, ten of this method's conduction edges were within about 0.8 eV, as often high as low. MgO's was about 3 eV too low, and that of an oxide of Al and Ti 1.5 eV too high. So a change in the barrier for electrons between insulators was no better than predicting none.", "caveats": ["By our own rule, a cell is partly crystallised if its cations' strongest Bragg peak is over half a perfect crystal's. Glassy ones have 0.15 to 0.4 of it, and some lie between.", "The hybrid's gaps of these glasses can miss those of real films by about 2 eV either way. Silica's is 9.9 eV against a measured 8.9 (Afanas'ev and Stesmans, 2000), and MgO's barriers on GaN are 2.3 eV for holes and 0.1 for electrons, against a measured 1.2 and 2.8 (Supardan and colleagues, 2019)."], "quench_ps": 13.8, "partly_crystallised": false, "density_g_cm3": 8.533, "optical_permittivity_zz": 4.015, "gap_ev": {"r2scan": 4.637, "hse06": 5.703, "dielectric_dependent_pbe0": 6.445, "dielectric_dependent_pbe0_with_vibrations": 6.092}, "cations": {"Hf": {"anions_around": 6.344, "median_bond_angstrom": 2.101}, "La": {"anions_around": 7.75, "median_bond_angstrom": 2.532}}, "largest_force_left_ev_angstrom": 0.021, "structure_from_learned_potential": {"lattice_angstrom": [[11.28, 0.0, 0.0], [0.0, 11.28, 0.0], [0.0, 0.0, 11.28]], "sites_fractional": [["Hf", 0.772, 0.0743, 0.9104], ["O", 0.1699, 0.8701, 0.8803], ["O", 0.5668, 0.1141, 0.4966], ["Hf", 0.091, 0.432, 0.129], ["O", 0.3515, 0.1642, 0.5898], ["O", 0.5992, 0.8579, 0.6294], ["O", 0.1169, 0.4267, 0.3964], ["La", 0.6197, 0.6356, 0.554], ["O", 0.6105, 0.2971, 0.6744], ["O", 0.8079, 0.4893, 0.4995], ["O", 0.486, 0.8224, 0.1729], ["O", 0.0767, 0.2854, 0.789], ["O", 0.6187, 0.1787, 0.9031], ["O", 0.0434, 0.0824, 0.1016], ["Hf", 0.7813, 0.348, 0.616], ["Hf", 0.0877, 0.8802, 0.7091], ["La", 0.727, 0.8994, 0.1927], ["O", 0.6779, 0.7238, 0.7961], ["Hf", 0.1217, 0.4578, 0.8377], ["Hf", 0.2511, 0.0678, 0.4759], ["O", 0.7073, 0.2776, 0.2301], ["Hf", 0.4895, 0.2812, 0.5294], ["Hf", 0.8348, 0.3956, 0.9026], ["O", 0.191, 0.9256, 0.5579], ["O", 0.1237, 0.1839, 0.5741], ["O", 0.2403, 0.6119, 0.8293], ["O", 0.3968, 0.6083, 0.0398], ["Hf", 0.24, 0.2208, 0.731], ["O", 0.8394, 0.0538, 0.2934], ["O", 0.2456, 0.4034, 0.7145], ["O", 0.3194, 0.0853, 0.3045], ["O", 0.1148, 0.1272, 0.3619], ["Hf", 0.2944, 0.7342, 0.9479], ["Hf", 0.1221, 0.0361, 0.9416], ["O", 0.0356, 0.6027, 0.0896], ["La", 0.5911, 0.6275, 0.9546], ["O", 0.4407, 0.4913, 0.2427], ["O", 0.8364, 0.26, 0.7818], ["O", 0.7267, 0.998, 0.7538], ["Hf", 0.5147, 0.6663, 0.2658], ["Hf", 0.7402, 0.1335, 0.4253], ["O", 0.2511, 0.3179, 0.176], ["Hf", 0.7496, 0.4256, 0.342], ["Hf", 0.3616, 0.4414, 0.0949], ["Hf", 0.4084, 0.1324, 0.9503], ["La", 0.0247, 0.5742, 0.5338], ["O", 0.3996, 0.7104, 0.6218], ["Hf", 0.5772, 0.8891, 0.8131], ["O", 0.665, 0.311, 0.4609], ["O", 0.8199, 0.712, 0.6007], ["Hf", 0.1849, 0.1548, 0.1977], ["Hf", 0.8032, 0.8943, 0.6316], ["Hf", 0.038, 0.2782, 0.4369], ["O", 0.1278, 0.7296, 0.6285], ["Hf", 0.8573, 0.6281, 0.1244], ["O", 0.2884, 0.0421, 0.0788], ["O", 0.1373, 0.0596, 0.755], ["O", 0.1289, 0.7219, 0.3844], ["O", 0.225, 0.7898, 0.1058], ["O", 0.9501, 0.0656, 0.8742], ["O", 0.5101, 0.1066, 0.102], ["O", 0.2076, 0.5458, 0.2179], ["O", 0.875, 0.4872, 0.2252], ["O", 0.482, 0.5077, 0.8134], ["O", 0.9297, 0.7712, 0.1981], ["O", 0.6312, 0.5518, 0.3529], ["O", 0.8219, 0.2565, 0.0195], ["O", 0.7448, 0.9565, 0.4774], ["O", 0.4734, 0.4668, 0.5745], ["Hf", 0.8837, 0.1825, 0.1838], ["O", 0.7495, 0.0797, 0.0927], ["O", 0.4664, 0.3167, 0.0216], ["O", 0.2345, 0.1729, 0.9154], ["O", 0.5929, 0.7729, 0.3924], ["O", 0.9579, 0.983, 0.6286], ["O", 0.8748, 0.2673, 0.3638], ["O", 0.2445, 0.5625, 0.5317], ["O", 0.453, 0.776, 0.887], ["O", 0.683, 0.6777, 0.1463], ["O", 0.9655, 0.3475, 0.587], ["O", 0.5832, 0.0043, 0.3002], ["O", 0.377, 0.914, 0.4419], ["O", 0.8294, 0.1682, 0.5736], ["O", 0.2119, 0.4426, 0.9933], ["Hf", 0.5511, 0.3459, 0.828], ["Hf", 0.6352, 0.2434, 0.0745], ["O", 0.9909, 0.5474, 0.7558], ["O", 0.4066, 0.2503, 0.8044], ["O", 0.0353, 0.2806, 0.2067], ["O", 0.3663, 0.3295, 0.4142], ["Hf", 0.2977, 0.4866, 0.3747], ["O", 0.4471, 0.0054, 0.8443], ["Hf", 0.1131, 0.7127, 0.209], ["Hf", 0.4309, 0.9861, 0.2054], ["Hf", 0.5525, 0.9324, 0.4727], ["Hf", 0.3551, 0.5503, 0.6838], ["O", 0.757, 0.4792, 0.7475], ["O", 0.683, 0.9166, 0.958], ["O", 0.9299, 0.8117, 0.7779], ["O", 0.8226, 0.59, 0.9507], ["Hf", 0.9749, 0.1603, 0.7001], ["O", 0.3714, 0.6649, 0.3723], ["O", 0.9956, 0.4112, 0.9725], ["Hf", 0.2692, 0.7592, 0.5035], ["Hf", 0.8461, 0.6574, 0.7779], ["O", 0.6629, 0.4063, 0.9699]]}, "structure_after_r2scan": {"lattice_angstrom": [[11.112, 0.155, 0.121], [0.155, 11.192, -0.088], [0.121, -0.088, 11.564]], "sites_fractional": [["Hf", 0.7685, 0.0643, 0.9076], ["O", 0.1658, 0.8699, 0.884], ["O", 0.5747, 0.1151, 0.4921], ["Hf", 0.0858, 0.4339, 0.128], ["O", 0.3531, 0.1669, 0.5861], ["O", 0.6008, 0.8596, 0.6236], ["O", 0.1156, 0.4199, 0.4016], ["La", 0.6196, 0.6365, 0.5504], ["O", 0.613, 0.2925, 0.6722], ["O", 0.806, 0.4897, 0.496], ["O", 0.4857, 0.8196, 0.1739], ["O", 0.075, 0.2863, 0.7924], ["O", 0.6195, 0.1773, 0.9036], ["O", 0.044, 0.0749, 0.1045], ["Hf", 0.7814, 0.3524, 0.6146], ["Hf", 0.0866, 0.8809, 0.7155], ["La", 0.7268, 0.8972, 0.1896], ["O", 0.667, 0.7188, 0.7908], ["Hf", 0.1231, 0.46, 0.8435], ["Hf", 0.2508, 0.0659, 0.4784], ["O", 0.7088, 0.2858, 0.2221], ["Hf", 0.494, 0.2822, 0.5294], ["Hf", 0.837, 0.3918, 0.8977], ["O", 0.1853, 0.9277, 0.561], ["O", 0.123, 0.1822, 0.5798], ["O", 0.236, 0.6121, 0.8337], ["O", 0.3886, 0.6068, 0.0369], ["Hf", 0.2434, 0.2187, 0.7336], ["O", 0.8376, 0.0534, 0.2867], ["O", 0.246, 0.4028, 0.7164], ["O", 0.3166, 0.074, 0.3052], ["O", 0.1153, 0.1336, 0.3654], ["Hf", 0.2864, 0.7342, 0.9525], ["Hf", 0.1225, 0.0385, 0.9435], ["O", 0.0391, 0.61, 0.0857], ["La", 0.5854, 0.6298, 0.9558], ["O", 0.4393, 0.4957, 0.2379], ["O", 0.8325, 0.2565, 0.7776], ["O", 0.7221, 0.9946, 0.7523], ["Hf", 0.5176, 0.6655, 0.2682], ["Hf", 0.7515, 0.1319, 0.4264], ["O", 0.254, 0.3169, 0.181], ["Hf", 0.7554, 0.4233, 0.3394], ["Hf", 0.3586, 0.4419, 0.0971], ["Hf", 0.41, 0.1364, 0.9513], ["La", 0.0238, 0.5737, 0.5417], ["O", 0.3986, 0.7101, 0.6245], ["Hf", 0.5717, 0.8858, 0.807], ["O", 0.671, 0.3104, 0.4593], ["O", 0.8251, 0.7087, 0.6037], ["Hf", 0.184, 0.155, 0.2006], ["Hf", 0.8029, 0.8916, 0.6292], ["Hf", 0.0323, 0.2773, 0.4505], ["O", 0.1299, 0.7298, 0.6329], ["Hf", 0.8573, 0.6243, 0.119], ["O", 0.2911, 0.0469, 0.0785], ["O", 0.142, 0.0584, 0.7576], ["O", 0.1293, 0.723, 0.3862], ["O", 0.2166, 0.7942, 0.1112], ["O", 0.9511, 0.0629, 0.8753], ["O", 0.514, 0.1086, 0.0991], ["O", 0.1994, 0.5455, 0.2211], ["O", 0.8827, 0.4865, 0.2207], ["O", 0.4793, 0.5072, 0.8135], ["O", 0.9179, 0.7696, 0.1998], ["O", 0.6302, 0.5479, 0.353], ["O", 0.8236, 0.2563, 0.0154], ["O", 0.7544, 0.9565, 0.4776], ["O", 0.4822, 0.4675, 0.5824], ["Hf", 0.8844, 0.1795, 0.1763], ["O", 0.7542, 0.076, 0.0863], ["O", 0.4665, 0.3187, 0.0187], ["O", 0.2337, 0.1742, 0.9154], ["O", 0.5988, 0.7739, 0.3884], ["O", 0.956, 0.9827, 0.6369], ["O", 0.8804, 0.2668, 0.3564], ["O", 0.2472, 0.5593, 0.5325], ["O", 0.4439, 0.7807, 0.891], ["O", 0.6795, 0.6697, 0.1462], ["O", 0.9677, 0.3627, 0.5948], ["O", 0.5794, 0.0017, 0.2986], ["O", 0.3786, 0.9143, 0.456], ["O", 0.8514, 0.1759, 0.5625], ["O", 0.2106, 0.4378, 0.9962], ["Hf", 0.5534, 0.3452, 0.8252], ["Hf", 0.6372, 0.2466, 0.0713], ["O", 0.9915, 0.5478, 0.7614], ["O", 0.4079, 0.251, 0.8063], ["O", 0.0341, 0.2779, 0.1893], ["O", 0.3786, 0.3374, 0.4131], ["Hf", 0.2945, 0.4883, 0.373], ["O", 0.4428, 0.0091, 0.8411], ["Hf", 0.1071, 0.7157, 0.2138], ["Hf", 0.4328, 0.9885, 0.1979], ["Hf", 0.5559, 0.9337, 0.4686], ["Hf", 0.3543, 0.5503, 0.6857], ["O", 0.7584, 0.4794, 0.7461], ["O", 0.6765, 0.9113, 0.9506], ["O", 0.9255, 0.8122, 0.7793], ["O", 0.8181, 0.5951, 0.9484], ["Hf", 0.9777, 0.1586, 0.7046], ["O", 0.3736, 0.6639, 0.3781], ["O", 0.9909, 0.4181, 0.9747], ["Hf", 0.2685, 0.7597, 0.5068], ["Hf", 0.8425, 0.6582, 0.7807], ["O", 0.6628, 0.4079, 0.9635]]}, "run_times": ["r²SCAN and HSE06 on the channel's crystal in our DFT code (8 atoms): 8 s on 16 vCPUs (Intel Xeon).", "melt, quench and vibrations of the glass with PET-MAD, 6 runs (106 atoms): 1,339 to 1,938 s each on 4 vCPUs (AMD EPYC).", "r²SCAN relaxation of the glass in our DFT code, 6 runs (106 atoms): 173 to 441 s each on 16 vCPUs (AMD EPYC, Intel Xeon).", "levels of the glass in our DFT code, once with HSE06 and twice with dielectric-dependent PBE0, 6 runs (106 atoms): 516 to 2,639 s each on 16 vCPUs (AMD EPYC, Intel Xeon).", "melt and quench of the insulator on the channel with PET-MAD, 10 runs (286 atoms): 1,060 to 1,628 s each on 16 vCPUs (AMD EPYC, Intel Xeon).", "r²SCAN relaxation of the stack in our DFT code, 10 runs (382 atoms): 290 to 804 s each on 16 vCPUs (AMD EPYC, Intel Xeon)."]}